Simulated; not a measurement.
{"material": "amorphous SiO₂/largely crystalline HfO₂ with an oxide layer of 50% Ge and 50% Sr", "family": "dipole layers between amorphous silica and largely crystalline hafnia", "design": {"dopant": "Ge", "codopant": "Sr", "share": 50}, "added_cations_1e14_per_cm2": {"Ge": 3.63, "Sr": 3.63}, "method": "Learned potentials made this structure. NEP89 quenched the two films, and PET-MAD relaxed them, and then, with every mass set to 25 u, melted the middle of the stack at 5000 K, held it at 3200 K for 4.5 ps, cooled it to 1400 K in 9 ps and then to 100 K, and relaxed it. r²SCAN at 500 eV (PAW, Γ point, dipole correction) then relaxed it for up to 12 steps, towards 0.12 eV/Å. Atoms tagged 0 stayed where the potentials put them, and those tagged 2 moved as one body. The undoped stacks' and crystalline oxides' values were calculated beforehand in the DFT code, with the same PAW files. A threshold shift is the vacuum step of a blank, which is the same stack with a layer of HfO₂, less this stack's.", "check_against_measurements": "This method missed its check: for six elements, differences between mean shifts were 0.32 V off, where 0.25 was allowed and predicting no change gives 0.44. That supports a large change's direction, and not its size. The other quantities are unchecked. No measured shift was compared for Ge. Measured with Sr alone, in other stacks: the most negative of five caps of unknown dose (Kirsch et al., Applied Physics Letters, 2008), whose shifts were 0.25 to 0.6 V in size (Sivasubramani et al., VLSI Symposium 2007).", "limits": "There is no silicon channel, gate metal or fixed charge, and the layer was put at the interface by hand. The potentials have no explicit long-range electrostatics. PET-MAD's energies favour large dipoles more than r²SCAN's do, so it probably exaggerates differences between layers. The slab's free faces can set its gap. The melt's height is fixed by an assumed volume for each oxide, which the added thickness mostly repeats.", "note": "This is one small glass. Its step scatters from glass to glass by 0.6 to 1.2 V, depending on the layer, so only the mean of many is a prediction. A state's shares are as the DFT code divides it among the atoms, and another division would give other shares.", "zero_of_the_shifts": "The blank only adds HfO₂ to HfO₂, which should shift nothing, yet its vacuum step lies 0.26 ± 0.05 V from that of the stack with no layer, for an unknown cause. So the zero of these shifts is unsure by about that much, and those from the blank were mostly more negative than the measured ones.", "threshold_shift_of_all_cells_V": {"mean": -0.64, "standard_error": 0.074, "cells": 128, "mean_from_the_stack_with_no_layer": -0.375}, "r2SCAN": {"vacuum_step_hafnia_less_silica_eV": -0.706, "slab_gap_eV": 4.003, "highest_filled_state_shares": {"O": 0.94, "Si": 0.0, "Hf": 0.06, "Sr": 0.0, "Ge": 0.0}, "lowest_empty_state_shares": {"O": 0.62, "Si": 0.07, "Hf": 0.06, "Sr": 0.05, "Ge": 0.19}, "threshold_shift_V": -0.921, "largest_force_left_eV_per_angstrom": 0.094, "dopants": {"Ge": {"effective_coordination_number": 3.94, "oxygen_bond_angstrom": 1.758, "share_of_its_oxygens_on_Si": 0.33, "share_of_its_oxygens_on_Hf": 0.67}, "Sr": {"effective_coordination_number": 5.09, "oxygen_bond_angstrom": 2.563, "share_of_its_oxygens_on_Si": 0.81, "share_of_its_oxygens_on_Hf": 0.33}}, "Si_O_Si_bridges": 39, "oxygens_on_one_Si": 19, "O_O_bonds": 0}, "structure_from_the_learned_potentials": {"cell_angstrom": [10.5, 10.5, 29.0], "elements": "O O O Si O Si Si Si O O O O O O Si O Si Si O O O O O O Si O Si O O Si Si Si O Si O O O Si Si O O O O O O O O Si O O O Si O Si O O O O O O Si O Si O Si O Si O Si O Si O O O O O O O Hf O O O O O O Hf Hf Hf O Hf O Hf O O Hf O O O O O O O O O O Hf O O Hf O O O O Hf O Hf Hf O O O O Hf O Hf O O Hf O O O Hf Hf O O Hf Hf Hf Hf O Hf Hf O O Hf O O Sr O Ge Ge O O O Sr O Ge O O O Ge O O Sr Sr", "tags": "10100011111111100111100011000101010111110011101110101110000000100111000011211211212212221111122212121121122211221111222221211221111121222221222111111111111111111111", "positions_angstrom": [[3.575, 6.542, 10.293], [4.009, 0.845, 5.68], [1.669, 3.144, 12.069], [4.506, 9.771, 5.794], [3.148, 3.468, 6.147], [2.521, 4.906, 6.743], [4.505, 6.083, 9.059], [9.031, 3.02, 9.166], [6.592, 4.602, 11.949], [2.298, 7.597, 12.07], [6.303, 4.982, 18.002], [8.134, 7.48, 12.261], [10.362, 8.968, 12.52], [7.11, 5.743, 15.428], [9.136, 1.823, 17.193], [4.399, 2.02, 8.04], [7.486, 9.611, 5.986], [4.005, 2.084, 9.629], [4.311, 0.696, 14.0], [4.019, 0.654, 10.385], [8.305, 0.214, 13.743], [7.993, 0.663, 5.844], [10.472, 0.589, 6.229], [8.596, 8.468, 5.572], [9.583, 0.941, 14.453], [10.143, 1.69, 13.103], [9.773, 7.464, 6.127], [3.448, 8.718, 5.083], [9.188, 4.302, 8.257], [5.172, 10.215, 11.045], [3.411, 1.947, 6.742], [4.886, 2.101, 14.552], [0.634, 7.739, 5.238], [1.389, 3.5, 10.513], [2.069, 1.305, 7.4], [4.612, 9.073, 11.939], [0.132, 6.563, 11.428], [9.572, 7.728, 11.677], [6.671, 0.337, 13.559], [7.689, 3.114, 10.062], [2.666, 6.396, 6.035], [0.243, 10.16, 8.625], [9.438, 8.573, 10.178], [2.507, 2.696, 9.673], [1.575, 5.066, 10.306], [9.349, 5.873, 6.055], [6.076, 9.803, 9.729], [1.792, 6.681, 10.743], [1.417, 7.802, 9.559], [8.902, 1.745, 8.123], [6.44, 0.462, 11.936], [9.834, 4.478, 6.768], [5.104, 2.876, 10.499], [6.291, 3.97, 10.522], [10.367, 2.857, 10.112], [1.863, 9.152, 6.923], [10.144, 7.732, 7.704], [6.03, 9.548, 5.213], [9.42, 3.087, 5.963], [0.948, 4.583, 6.917], [9.185, 1.55, 6.523], [3.348, 5.159, 8.1], [6.064, 5.817, 16.612], [7.209, 9.273, 7.549], [2.166, 7.961, 5.809], [5.737, 5.07, 9.444], [0.095, 8.534, 9.018], [4.19, 3.435, 14.022], [1.078, 0.036, 7.285], [4.611, 9.432, 7.392], [5.838, 8.989, 8.347], [5.655, 7.423, 8.735], [8.845, 0.194, 17.384], [10.499, 1.996, 18.092], [1.649, 4.33, 23.864], [10.071, 8.425, 19.828], [0.778, 6.173, 18.43], [4.088, 0.821, 23.914], [1.283, 9.338, 16.315], [9.192, 2.098, 15.541], [1.684, 2.584, 21.908], [2.95, 1.239, 19.407], [1.648, 0.83, 23.861], [6.901, 7.825, 23.865], [1.889, 0.249, 12.353], [5.526, 4.324, 22.391], [0.278, 4.327, 22.389], [8.194, 6.073, 23.489], [2.73, 3.223, 17.645], [7.336, 2.694, 19.676], [5.746, 7.476, 20.131], [2.076, 5.8, 19.862], [5.797, 7.343, 17.132], [4.091, 4.323, 23.915], [5.525, 0.822, 22.392], [9.339, 0.826, 23.917], [1.136, 9.828, 18.282], [1.686, 9.575, 21.907], [2.892, 0.101, 16.389], [9.342, 4.325, 23.914], [2.199, 8.91, 14.451], [0.605, 4.305, 20.292], [9.657, 2.578, 22.099], [5.476, 2.167, 18.821], [5.399, 10.058, 16.691], [8.192, 9.573, 23.49], [9.662, 9.578, 22.101], [4.409, 2.573, 22.101], [9.688, 10.391, 19.225], [3.714, 5.909, 18.618], [6.936, 6.076, 21.906], [9.66, 6.076, 22.096], [5.734, 4.329, 20.291], [4.273, 9.48, 15.113], [4.168, 9.726, 19.012], [2.898, 3.625, 15.628], [8.191, 2.575, 23.492], [4.411, 9.572, 22.099], [6.937, 9.57, 21.908], [6.9, 4.327, 23.862], [1.65, 7.824, 23.858], [4.268, 0.865, 17.726], [1.687, 6.072, 21.902], [4.469, 4.0, 18.669], [0.616, 0.802, 20.329], [4.411, 6.073, 22.099], [0.275, 0.829, 22.391], [3.029, 7.942, 16.727], [10.159, 8.14, 16.833], [3.049, 3.98, 20.056], [2.303, 9.858, 19.885], [1.471, 2.648, 19.506], [9.342, 7.823, 23.911], [8.275, 0.967, 20.018], [0.278, 7.824, 22.386], [5.529, 7.822, 22.392], [2.942, 6.072, 23.487], [2.941, 2.575, 23.49], [4.091, 7.822, 23.915], [7.165, 5.865, 19.771], [2.942, 9.572, 23.489], [6.934, 2.574, 21.909], [6.898, 0.824, 23.862], [4.466, 7.789, 18.668], [7.971, 2.729, 17.753], [6.218, 9.482, 14.282], [7.824, 4.112, 13.908], [8.335, 4.348, 20.056], [1.452, 1.778, 13.1], [10.011, 7.323, 18.393], [2.68, 7.836, 19.912], [2.156, 5.46, 15.262], [6.485, 1.894, 14.178], [8.92, 0.309, 11.114], [8.319, 6.912, 18.469], [3.406, 6.598, 15.62], [4.463, 7.441, 14.529], [4.626, 2.308, 16.158], [4.526, 5.235, 16.214], [1.629, 9.025, 12.799], [1.737, 2.307, 14.721], [0.04, 10.38, 15.131], [5.698, 7.042, 12.352], [7.695, 8.684, 16.199]]}, "structure_after_r2SCAN": {"cell_angstrom": [10.5, 10.5, 29.0], "elements": "O O O Si O Si Si Si O O O O O O Si O Si Si O O O O O O Si O Si O O Si Si Si O Si O O O Si Si O O O O O O O O Si O O O Si O Si O O O O O O Si O Si O Si O Si O Si O Si O O O O O O O Hf O O O O O O Hf Hf Hf O Hf O Hf O O Hf O O O O O O O O O O Hf O O Hf O O O O Hf O Hf Hf O O O O Hf O Hf O O Hf O O O Hf Hf O O Hf Hf Hf Hf O Hf Hf O O Hf O O Sr O Ge Ge O O O Sr O Ge O O O Ge O O Sr Sr", "tags": "10100011111111100111100011000101010111110011101110101110000000100111000011211211212212221111122212121121122211221111222221211221111121222221222111111111111111111111", "positions_angstrom": [[3.506, 6.542, 10.28], [4.009, 0.845, 5.68], [1.526, 2.959, 12.068], [4.506, 9.771, 5.794], [3.148, 3.468, 6.147], [2.521, 4.906, 6.743], [4.472, 6.088, 9.08], [9.001, 3.021, 9.165], [6.494, 4.485, 12.002], [2.079, 7.448, 12.109], [5.769, 4.806, 17.929], [7.852, 7.484, 11.994], [10.075, 8.813, 12.504], [6.625, 5.652, 15.407], [8.637, 1.672, 17.096], [4.399, 2.02, 8.04], [7.486, 9.611, 5.986], [3.945, 2.055, 9.612], [3.863, 0.539, 14.0], [3.867, 0.597, 10.302], [7.962, 0.081, 13.712], [7.993, 0.663, 5.844], [10.472, 0.589, 6.229], [8.596, 8.468, 5.572], [9.256, 0.804, 14.383], [9.843, 1.494, 13.011], [9.773, 7.464, 6.127], [3.448, 8.718, 5.083], [9.188, 4.302, 8.257], [4.978, 10.129, 10.979], [3.411, 1.947, 6.742], [4.464, 1.926, 14.561], [0.634, 7.739, 5.238], [1.33, 3.436, 10.537], [2.069, 1.305, 7.4], [4.42, 8.916, 11.758], [-0.085, 6.52, 11.22], [9.339, 7.66, 11.52], [6.337, 0.193, 13.581], [7.634, 3.101, 10.03], [2.666, 6.396, 6.035], [0.243, 10.16, 8.625], [9.33, 8.597, 10.079], [2.473, 2.715, 9.659], [1.555, 5.006, 10.416], [9.349, 5.873, 6.055], [6.035, 9.842, 9.72], [1.656, 6.635, 10.719], [1.373, 7.814, 9.571], [8.902, 1.745, 8.123], [6.112, 0.403, 11.974], [9.834, 4.478, 6.768], [5.073, 2.793, 10.49], [6.235, 3.917, 10.543], [10.324, 2.85, 10.099], [1.863, 9.152, 6.923], [10.144, 7.732, 7.704], [6.03, 9.548, 5.213], [9.42, 3.087, 5.963], [0.948, 4.583, 6.917], [9.185, 1.55, 6.523], [3.348, 5.159, 8.1], [5.545, 5.681, 16.565], [7.209, 9.273, 7.549], [2.166, 7.961, 5.809], [5.679, 5.06, 9.508], [0.062, 8.554, 9.011], [3.828, 3.276, 14.0], [1.078, 0.036, 7.285], [4.611, 9.432, 7.392], [5.838, 8.989, 8.347], [5.655, 7.423, 8.735], [8.331, 0.05, 17.263], [9.97, 1.822, 18.03], [1.044, 4.173, 23.777], [9.527, 8.274, 19.738], [0.23, 6.012, 18.35], [3.483, 0.664, 23.827], [0.836, 9.142, 16.277], [8.809, 1.974, 15.452], [1.079, 2.426, 21.82], [2.427, 1.079, 19.361], [1.043, 0.672, 23.773], [6.296, 7.667, 23.778], [1.634, 0.07, 12.287], [4.921, 4.167, 22.304], [-0.327, 4.169, 22.301], [7.589, 5.916, 23.401], [2.205, 3.085, 17.561], [6.808, 2.542, 19.583], [5.18, 7.318, 20.061], [1.518, 5.634, 19.79], [5.265, 7.189, 17.112], [3.486, 4.166, 23.828], [4.92, 0.665, 22.304], [8.734, 0.668, 23.829], [0.627, 9.675, 18.215], [1.081, 9.417, 21.819], [2.448, -0.093, 16.367], [8.737, 4.168, 23.827], [1.811, 8.744, 14.43], [0.041, 4.139, 20.194], [9.052, 2.42, 22.011], [4.949, 2.01, 18.796], [4.96, 9.898, 16.691], [7.587, 9.415, 23.403], [9.057, 9.421, 22.014], [3.804, 2.415, 22.014], [9.161, 10.244, 19.115], [3.163, 5.736, 18.55], [6.331, 5.918, 21.818], [9.055, 5.918, 22.008], [5.175, 4.198, 20.212], [3.854, 9.335, 15.105], [3.628, 9.551, 18.977], [2.456, 3.485, 15.555], [7.586, 2.417, 23.404], [3.806, 9.414, 22.011], [6.332, 9.412, 21.82], [6.296, 4.17, 23.774], [1.045, 7.666, 23.771], [3.777, 0.682, 17.714], [1.082, 5.914, 21.815], [3.919, 3.842, 18.608], [0.063, 0.642, 20.248], [3.806, 5.915, 22.011], [-0.33, 0.671, 22.304], [2.529, 7.734, 16.668], [9.652, 7.989, 16.761], [2.496, 3.818, 19.998], [1.762, 9.695, 19.836], [0.936, 2.481, 19.46], [8.737, 7.666, 23.824], [7.749, 0.822, 19.907], [-0.327, 7.667, 22.299], [4.924, 7.665, 22.304], [2.337, 5.915, 23.4], [2.336, 2.417, 23.402], [3.486, 7.665, 23.828], [6.602, 5.717, 19.701], [2.337, 9.414, 23.402], [6.329, 2.416, 21.821], [6.293, 0.666, 23.774], [3.899, 7.619, 18.607], [7.447, 2.57, 17.63], [5.831, 9.338, 14.261], [7.431, 3.893, 14.102], [7.778, 4.206, 19.978], [1.151, 1.582, 13.031], [9.466, 7.162, 18.312], [2.124, 7.668, 19.85], [1.69, 5.306, 15.097], [6.076, 1.693, 14.269], [8.458, 0.166, 11.028], [7.771, 6.757, 18.374], [2.922, 6.456, 15.484], [4.054, 7.313, 14.482], [4.15, 2.151, 16.154], [4.027, 5.103, 16.127], [1.321, 8.873, 12.761], [1.354, 2.121, 14.665], [-0.31, 10.255, 15.095], [5.454, 6.91, 12.35], [7.189, 8.491, 16.208]]}, "run_times": ["melt and quench of 2 cells with the learned potential PET-MAD, 64 runs (164 atoms): 3,518 to 6,139 s each on 4 vCPUs (AMD EPYC).", "r²SCAN relaxation, 128 runs (164 atoms): 112 to 991 s each on 16 vCPUs (AMD EPYC, Intel Xeon).", "HSE06 single point, 4 runs (164 atoms): 433 to 729 s each on 16 vCPUs (AMD EPYC, Intel Xeon)."]}